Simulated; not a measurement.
{"formula": "SrMnI4", "space_group": "C2/m", "property": "relaxed structure and formation energy", "method": {"name": "r²SCAN+U+rVV10 (U = 1.7 eV on Mn)", "program": "our DFT code", "known_error": "On oxides and halides with a U in our tests, it missed measured formation enthalpies by 0.03 eV per atom and volumes by 2% on average. Its competing phases and elements may have used any of our builds. Put on one zero, their energies agreed within 0.13 meV per atom in nine of ten, but about one magnetic run in fifty ended in another state."}, "notes": ["A learned potential took the relaxation's first steps, and DFT finished it. No distortion of lower symmetry was looked for, except any that an order of spins or orbitals brings, so the crystal may be unstable against one.", "The values with spin–orbit coupling rest on a further run, with no atom moved and the spins started along c. All the others leave it out. In our tests on six compounds, our DFT code and VASP differed by 0.01 eV per atom on average in the coupling's effect on the formation energy.", "The hull is built from a list of measured and predicted phases of these elements, in the same method. Most of those were relaxed by a learned potential and then loosely by DFT, which in a few left the potential's cell as it was.", "The energies of the metals with a U, and of O₂, F₂ and Cl₂, each have a shift that is fitted to measured formation enthalpies.", "A label such as I1 counts that element's sites, in the structure's order.", "Our list of phases has no other structure of this formula, so none was compared.", "Its gap is called direct or indirect in the zone of the magnetic cell, which is twice as large as the crystal's primitive cell and folds its bands.", "In our tests on five chlorides and bromides, the gap in r²SCAN with a U was up to 1.5 eV too narrow.", "With spin–orbit coupling a gap in r²SCAN+U+rVV10 is usually too narrow, so it needn't be nearer the real one than the gap without.", "r²SCAN+U+rVV10 can choose the wrong magnetic order, or give one to a crystal that really has none."], "values": {"formation_energy_eV_per_atom": -1.353, "energy_above_hull_meV_per_atom": 43, "band_gap_eV": 3.34, "gap_is_direct": true, "least_direct_gap_eV": 3.34, "density_g_per_cm3": 4.54, "volume_Å3_per_atom": 39.66, "magnetic_order": "antiferromagnetic", "kind_of_order_is_decided_in_this_method": true, "net_moment_μB_per_formula_unit": 0.0, "formation_energy_with_spin_orbit_eV_per_atom": -1.336, "band_gap_with_spin_orbit_eV": 3.18, "dimensions_of_bonding": 2, "is_polar": false, "nearest_neighbours_Å": {"Mn–I": 2.92, "Sr–I": 3.23}, "neighbours": {"Sr": "6 I (4 at 3.23 and 2 at 3.26 Å) [SrI₆ octahedron, angles 82 to 98°]", "Mn": "6 I (2 at 2.92 and 4 at 3.00 Å) [MnI₆ octahedron, angles 85 to 95°]", "I1": "2 Mn at 3.00 Å and 1 Sr at 3.26 Å", "I2": "1 Mn at 2.92 Å and 2 Sr at 3.23 Å"}, "lowest_mixture_of_other_formulas": [{"formula": "MnI2", "space_group": "P-3m1", "share_of_atoms": 0.5, "formation_energy_eV_per_atom": -0.848, "structure_is_from": "the Materials Project"}, {"formula": "SrI2", "space_group": "Pnma", "share_of_atoms": 0.5, "formation_energy_eV_per_atom": -1.944, "structure_is_from": "the Materials Project"}], "energy_above_that_mixture_meV_per_atom": 43}, "structure": {"cell": {"a": 15.754, "b": 4.402, "c": 7.808, "beta": 118.48}, "sites": [["Sr", "2a", 0, 0, 0], ["Mn", "2d", 0, 0.5, 0.5], ["I", "4i", 0.1225, 0, 0.7614], ["I", "4i", 0.3728, 0, 0.6761]], "relaxed_in": "r²SCAN+U+rVV10 (U = 1.7 eV on Mn)", "before_relaxation": {"source": "a calculated one from the Alexandria database", "space_group": "C2/m", "cell": {"a": 17.073, "b": 4.438, "c": 7.909, "beta": 116.9}, "sites": [["Sr", "2a", 0, 0, 0], ["Mn", "2d", 0, 0.5, 0.5], ["I", "4i", 0.1092, 0, 0.7475], ["I", "4i", 0.3838, 0, 0.6823]]}}, "notes_on_the_results": {"notes": ["Through its 6 I, Sr shares edges with 2 Sr and 4 Mn. Through its 6 I, Mn shares edges with 4 Sr and 2 Mn.", "The strongest bonds, judged by their lengths, form layers, and the shortest contact between those is I–I at 4.15 Å.", "The formation energy is relative to fcc Sr (ferromagnetic in r²SCAN+rVV10, unlike the real metal; the moments lower that metal by about 8 meV per Sr atom), Mn's fitted energy and solid I₂.", "Occupations of the d shells' natural orbitals, out of 1 for each spin, with U = 1.7 eV on Mn: Mn, majority 1.00 × 5 and minority 0.11, 0.10, 0.02 × 3."]}, "run_times": {"relaxation_and_ground_state": ["The learned potential PET-OMat, first guess at the structure, which DFT may not use (6 atoms): 12 s on 4 vCPUs (AMD EPYC).", "Our DFT code, r²SCAN+U+rVV10 single point, 12 runs (spin-polarised): from 10 s (6 atoms, 24 k-points, light settings) to 19 s (6 atoms, 80 k-points, light settings) on 4 vCPUs (Intel Xeon), summing to 2.7 min.", "Our DFT code, r²SCAN+U+rVV10 single point, 5 runs (12 atoms, spin-polarised, light settings): from 5 s (32 k-points) to 12 s (40 k-points) on 16 vCPUs (AMD EPYC), summing to 39 s.", "Our DFT code, r²SCAN+U+rVV10 relaxation, 5 runs (spin-polarised): from 6 s (6 atoms, 45 k-points, 2 steps) to 19 s (12 atoms, 120 k-points, 2 steps) on 16 vCPUs (AMD EPYC), summing to 70 s.", "Our DFT code, r²SCAN+U+rVV10 single point with band energies, 4 runs (12 atoms, spin-polarised): from 12 s (24 k-points, bands at 11 k-points) to 89 s (120 k-points, bands at 61 k-points) on 16 vCPUs, summing to 2.5 min.", "Our DFT code, r²SCAN+U+rVV10+SOC single point with band energies, 2 runs (12 atoms, 24 k-points): 27 s (bands at 11 k-points) and 38 s (with a search for the band edges over many further k-points) on 16 vCPUs.", "Together these used 99 vCPU-minutes."]}}